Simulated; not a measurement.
{"formula": "Zr3Sn2S8", "space_group": "C2/m", "property": "Bader charges", "method": {"name": "r²SCAN+rVV10, with Bader's analysis of the density", "program": "our DFT code", "known_error": "In our tests on over 100 crystals, our DFT code's and VASP's mean charges of an element differed by 0.01 e in the median, and by about 0.3 e at most, in perchlorates, where our DFT code's match a calculation with all the electrons."}, "notes": ["Sites are numbered by element in the order of the structure's list, and are given only where an element's atoms differ by 0.05 e or more.", "A Bader charge is not an oxidation state: in a salt it's usually smaller, and in an alloy it also counts how the atoms share the space.", "Our own script averages the atoms' charges, and gives any maximum of the density on a bond between two like atoms of a non-metal or metalloid to those atoms.", "The values leave out spin–orbit coupling."], "caution": "The crystal's structure or ground state is in some doubt; see the notes after the results.", "values": {"mean_charges_e": {"Zr": 2.18, "Sn": 1.22, "S": -1.12}, "charges_of_unlike_sites_e": {"S1": -1.17, "S2": -1.08, "S3": -1.12}, "mean_basin_volumes_Å3": {"Zr": 12.5, "Sn": 23.4, "S": 29.1}}, "structure": {"cell": {"a": 13.908, "b": 7.414, "c": 6.462, "beta": 107.97}, "sites": [["Zr", "2a", 0, 0, 0], ["Zr", "4h", 0, 0.2597, 0.5], ["Sn", "4i", 0.272, 0, 0.8459], ["S", "4i", 0.1067, 0, 0.4004], ["S", "4i", 0.3849, 0, 0.5569], ["S", "8j", 0.1118, 0.2363, 0.8998]], "relaxed_in": "r²SCAN+rVV10", "starting_structure": "a calculated one from the Alexandria database"}, "ground_state": {"method": "r²SCAN+rVV10", "program": "our DFT code", "energy_above_hull_meV_per_atom": 64, "magnetic_order": "none"}, "notes_on_the_results": {"notes": ["The remaining notes are on the crystal's structure and ground state.", "At its size, the gap in r²SCAN+rVV10 is typically 20 to 40% too narrow, by our tests, and can be under half the real one."]}, "run_times": {"this_property": ["Our DFT code, r²SCAN+rVV10 single point with Bader charges (13 atoms, 135 k-points): 16 s on 16 vCPUs (AMD EPYC)."]}}